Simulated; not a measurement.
{"formula": "Sc6CuTe2", "space_group": "P-62m", "property": "relaxed structure and formation energy", "method": {"name": "r²SCAN", "program": "dft", "known_error": "On compounds other than oxides and halides in our tests, it missed measured formation enthalpies by 0.06 eV per atom and volumes by 1.6% on average. Its competing phases and elements may have used any of our builds. Put on one zero, their energies agreed within 0.13 meV per atom in nine of ten, but about one magnetic run in fifty ended in another state."}, "notes": ["A learned potential took the relaxation's first steps, and DFT finished it. No distortion of lower symmetry was looked for, except any that an order of spins or orbitals brings, so the crystal may be unstable against one.", "The values with spin–orbit coupling rest on a further run, with no atom moved. All the others leave it out.", "The hull is built from a list of measured and predicted phases of these elements, in the same method. Most of those were relaxed by a learned potential and then loosely by DFT, which in a few left the potential's cell as it was.", "In our tests the cohesive energies of 22 transition metals missed by 0.4 eV per atom on average, and a compound carries its elements' errors in proportion.", "The states at the Fermi level are averaged over about 0.1 eV.", "A label such as Sc1 counts that element's sites, in the structure's order.", "The formation energy is relative to hcp Sc (ferromagnetic in r²SCAN, unlike the real metal; the moments lower that metal by about 40 meV per Sc atom), fcc Cu and trigonal Te."], "structure": {"cell": {"a": 7.769, "c": 3.778}, "sites": [["Sc", "3f", 0.3947, 0, 0], ["Sc", "3g", 0.758, 0, 0.5], ["Cu", "1a", 0, 0, 0], ["Te", "2d", "1/3", "2/3", 0.5]], "relaxed_in": "r²SCAN", "before_relaxation": {"source": "a calculated one from the Open Quantum Materials Database", "space_group": "P-62m", "cell": {"a": 7.797, "c": 3.759}, "sites": [["Sc", "3f", 0.3958, 0, 0], ["Sc", "3g", 0.7558, 0, 0.5], ["Cu", "1a", 0, 0, 0], ["Te", "2d", "1/3", "2/3", 0.5]]}}, "values": {"formation_energy_eV_per_atom": -0.686, "energy_above_hull_meV_per_atom": 0, "cohesive_energy_eV_per_atom": 4.31, "band_gap_eV": 0.0, "states_at_fermi_level_per_eV_per_atom": 0.93, "unenhanced_sommerfeld_coefficient_mJ_per_K2_per_mol_of_atoms": 2.2, "density_g_per_cm3": 4.95, "volume_Å3_per_atom": 21.94, "magnetic_order": "none", "formation_energy_with_spin_orbit_eV_per_atom": -0.681, "band_gap_with_spin_orbit_eV": 0.0, "states_at_fermi_level_with_spin_orbit_per_eV_per_atom": 0.93, "dimensions_of_bonding": 3, "is_polar": false, "nearest_neighbours_Å": {"Sc–Cu": 2.67, "Sc–Te": 3.01}, "neighbours": {"Sc1": "4 Te at 3.04 Å, 1 Cu at 3.07 Å and 6 Sc (4 at 3.28 and 2 at 3.40 Å)", "Sc2": "2 Cu at 2.67 Å (90° apart), 2 Te at 3.01 Å and 8 Sc (2 at 3.26, 4 at 3.28 and 2 at 3.40 Å)", "Cu": "9 Sc (6 at 2.67 and 3 at 3.07 Å)", "Te": "9 Sc (3 at 3.01 and 6 at 3.04 Å)"}, "shortest_distances_of_other_pairs_Å": {"Cu–Cu": 3.78}, "lowest_mixture_of_other_formulas": [{"formula": "Sc2Te", "space_group": "Pnma", "share_of_atoms": 0.667, "formation_energy_eV_per_atom": -0.924, "structure_is_from": "the Materials Project"}, {"formula": "Sc2Cu", "space_group": "Pnma", "share_of_atoms": 0.333, "formation_energy_eV_per_atom": -0.205, "structure_is_by_analogy": true}], "energy_above_that_mixture_meV_per_atom": -1}, "notes_on_the_results": {"notes": ["Through its 4 Te, Sc1 shares edges with 8 Sc, and corners with 16 Sc (Sc–Te–Sc 66 to 142°). Through its 2 Te, Sc2 shares edges with 2 Sc, and corners with 12 Sc (Sc–Te–Sc 66 to 142°). That count leaves out Cu.", "Another structure of this formula, one from the Materials Project in space group Pnma, lies 11 meV per atom above the crystal.", "The relaxed crystal is itself among the listed phases, one from OQMD.", "No lower state came from starting with parallel or opposed spins."]}, "run_times": {"relaxation_and_ground_state": ["The learned potential PET-MAD, first guess at the structure, which DFT may not use (9 atoms): 8 s on 4 vCPUs (AMD EPYC).", "r²SCAN single point, 14 runs (9 atoms): from 11 s (225 k-points, light settings) to 43 s (225 k-points, spin-polarised, light settings) on 4 vCPUs (AMD EPYC), summing to 5.6 min.", "r²SCAN single point, 4 runs (18 atoms, spin-polarised, light settings): from 29 s (5×5×5 k-mesh) to 1.8 min (162 k-points) on 16 vCPUs (AMD EPYC), summing to 4.0 min.", "r²SCAN relaxation (9 atoms, 250 k-points, 5 steps): 24 s on 4 vCPUs (AMD EPYC).", "r²SCAN relaxation (9 atoms, 637 k-points, 4 steps): 15 s on 16 vCPUs (AMD EPYC).", "r²SCAN single point with band energies (9 atoms, 275 k-points, bands at 128 k-points): 18 s on 16 vCPUs (AMD EPYC).", "r²SCAN single point with density of states (9 atoms, 128 k-points, 1,024-point k-mesh for the density of states): 23 s on 4 vCPUs (AMD EPYC).", "r²SCAN+SOC single point with density of states (9 atoms, 128 k-points, 1,024-point k-mesh for the density of states): 28 s on 16 vCPUs (AMD EPYC).", "Together these used 1.8 vCPU-hours."]}}